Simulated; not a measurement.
{"formula": "Ba3In2(AsO4)4", "space_group": "P2_1/c", "property": "refractive index and optical absorption", "method": {"name": "r²SCAN by independent particles, moved to HSE06's gap, without excitons, local fields, phonons or spin–orbit coupling", "program": "dft", "known_error": "In our tests on 54 crystals with direct gaps over 1.2 eV, it missed the refractive index measured below the gap by 3% on average, while Abbe numbers were about a quarter too high, and absorption near the edge was often only half the measured."}, "notes": ["The remaining notes are on the crystal's structure and ground state.", "The gap in r²SCAN is typically 20 to 30% too narrow, by our tests."], "values": {"refractive_index_at_long_wavelengths": 1.77, "electronic_permittivity": 3.14, "refractive_index_at_589_nm": 1.8, "birefringence_at_long_wavelengths": 0.006, "birefringence_at_589_nm": 0.006, "abbe_number": 49, "onset_of_direct_absorption_at_1_per_μm_eV": 5.34, "onset_above_band_gap_eV": 0.36, "onset_of_direct_absorption_at_10_per_μm_eV": 6.12, "direct_absorption_at_589_nm_per_μm": 0, "efficiency_of_an_ideal_solar_cell_0.5_μm_thick_by_direct_absorption_percent": 0.0}, "structure": {"cell": {"a": 8.748, "b": 9.986, "c": 9.39, "beta": 113.65}, "sites": [["Ba", "2a", 0, 0, 0], ["Ba", "4e", 0.267, 0.1885, 0.4246], ["In", "4e", 0.2613, 0.6259, 0.2628], ["As", "4e", 0.0541, 0.6294, 0.8704], ["As", "4e", 0.4166, 0.593, 0.6758], ["O", "4e", 0.0281, 0.5191, 0.2182], ["O", "4e", 0.0862, 0.2266, 0.5998], ["O", "4e", 0.0942, 0.7039, 0.7259], ["O", "4e", 0.2238, 0.5793, 0.0272], ["O", "4e", 0.2767, 0.638, 0.4972], ["O", "4e", 0.3339, 0.0381, 0.2298], ["O", "4e", 0.3955, 0.0607, 0.83], ["O", "4e", 0.4533, 0.7257, 0.8001]], "relaxed_in": "r²SCAN", "starting_structure": "a guess, made by putting other elements into another crystal's structure, and relaxing or resizing it with learned potentials"}, "ground_state": {"method": "r²SCAN", "program": "dft", "energy_above_hull_meV_per_atom": 0, "magnetic_order": "none"}, "notes_on_the_results": {"notes": ["Every transition is moved up by 1.14 eV, which makes the least direct gap 4.98 eV, as in HSE06. That is also its band gap.", "The transition across r²SCAN's least direct gap, at Γ, is weak: its Kane energy 2|p|²/m is 0.02 eV, as a mean over polarisations. The first transition at that point whose mean Kane energy is 1 eV or more lies 0.48 eV higher.", "Direct absorption that is under 1 per μm, but can still matter in a thick piece, begins at the least direct gap of 4.98 eV.", "Some polarisation reaches 1 per μm at 5.21 eV, and at 5.46 eV all of them do, a spread of 0.25 eV. The first polarisation lies along b and the last along c, 90° apart.", "Up to 12 eV, the mean ε₂, smoothed by 0.1 eV, has a peak of 3.0 at 9.0 eV.", "The onsets share the error of HSE06's gap. In our tests on crystals other than halides to which it gave 4 to 6 eV, HSE06 missed 14 measured band gaps by 0.4 eV on average, nearly always too narrow, and 28 edges of absorption by as much, either way."]}, "run_times": {"this_property": ["HSE06 single point with band energies (50 atoms, 8 k-points, bands at 5 k-points): 41 s on 32 vCPUs (AMD EPYC).", "r²SCAN single point with independent-particle optics (50 atoms, 24 k-points, 398 bands, k·p interpolation between the k-points): 68 s on 16 vCPUs (AMD EPYC).", "r²SCAN single point with independent-particle optics (50 atoms, 24 k-points, 1 k-point for the optics, 118 empty bands): 47 s on 16 vCPUs (AMD EPYC).", "Together these used 53 vCPU-minutes."]}}